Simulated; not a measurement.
{"formula": "SrGaMoO5", "space_group": "C2/c", "property": "electronic permittivity and Born charges", "method": {"name": "HSE06 perturbation theory, with the ions held, on the structure from r²SCAN+U (U = 2.7 eV on Mo), in its magnetic order", "program": "dft", "known_error": "In our tests of HSE06 on 15 magnetic insulators, beside four in which it gave no value or didn't finish, the electronic permittivity was typically 6% from the measured one, and no crystal's mean error was much over 10%, except in two compounds of Eu, whose values were 20 and 51% too high, but no tested crystal had a moment on a 4d or 5d metal."}, "notes": ["The indices and the reflectance, at normal incidence, hold well below the gap and above the vibrations, and the polarisability is by Clausius and Mossotti's relation. A single permittivity is a mean over directions, and the single index and the reflectance follow from the mean electronic permittivity. The principal indices are listed lowest first, and the birefringence is their spread.", "Tensors have x along a and y in the plane of a and b, and a Born tensor is that of the atom at its site's listed position, with a row for each direction of the field. An element's sites are numbered in the structure's order.", "The remaining notes are on the crystal's structure and ground state.", "The gap in r²SCAN+U may be too narrow, but a U on Mo or W can also open a gap in a crystal that is really a metal.", "r²SCAN+U can choose the wrong magnetic order, or give one to a crystal that really has none.", "A U can give moments to a compound with one d electron that really has none, as it does the metal SrVO₃, and VO₂, whose ions really pair."], "caution": "Some of these results are doubtful; see the notes after them.", "values": {"electronic_permittivity": 4.99, "refractive_index": 2.23, "principal_refractive_indices": [2.023, 2.048, 2.583], "birefringence": 0.56, "reflectance_below_the_gap": 0.145, "electronic_polarisability_Å3_per_formula_unit": 14.7, "electronic_permittivity_tensor": [[4.55, 0, -0.87], [0, 4.09, 0], [-0.87, 0, 6.32]], "born_charges_e": [{"site": "Sr", "mean": 2.52, "tensor": [[2.63, 0, 0.31], [0, 2.62, 0], [0.32, 0, 2.3]]}, {"site": "Ga", "mean": 3.31, "tensor": [[3.23, 0, 0.85], [0, 3.66, 0], [-0.03, 0, 3.05]]}, {"site": "Mo", "mean": 7.23, "tensor": [[6.9, 0.16, -1.29], [0.83, 5.82, 0.2], [0.43, 0.93, 8.98]]}, {"site": "O1", "mean": -3.14, "tensor": [[-1.76, 0, 2.44], [0, -1.56, 0], [1.57, 0, -6.11]]}, {"site": "O2", "mean": -2.28, "tensor": [[-1.74, 0.04, -0.03], [-0.1, -3.13, -0.71], [-0.05, -0.79, -1.97]]}, {"site": "O3", "mean": -2.68, "tensor": [[-3.76, -0.86, -1.12], [-1.06, -2.14, -0.44], [-1.09, -0.52, -2.13]]}]}, "structure": {"cell": {"a": 6.893, "b": 9.213, "c": 7.486, "beta": 114.72}, "sites": [["Sr", "4e", 0, 0.326, 0.25], ["Ga", "4e", 0, 0.6903, 0.25], ["Mo", "4a", 0, 0, 0], ["O", "4e", 0, 0.0563, 0.25], ["O", "8f", 0.0946, 0.2046, 0.5946], ["O", "8f", 0.2049, 0.4405, 0.9069]], "relaxed_in": "r²SCAN+U (U = 2.7 eV on Mo)", "starting_structure": "a calculated one from the Alexandria database"}, "ground_state": {"method": "r²SCAN+U", "program": "dft", "energy_above_hull_meV_per_atom": 66, "magnetic_order": "antiferromagnetic"}, "notes_on_the_results": {"notes": ["Where the gap without exact exchange is narrow or closed, as it is here, HSE06's electronic permittivity can be far off.", "The structure's stability wasn't tested in HSE06. In r²SCAN+U a vibration at Γ is imaginary, at 184i cm⁻¹."]}, "run_times": {"this_property": ["HSE06 single point (32 atoms, 24 k-points, spin-polarised): 18 min on 16 vCPUs (Intel Xeon).", "HSE06 DFPT permittivity and Born charges with their ground state (32 atoms, 24 k-points, further k-points of its own for the field's response, spin-polarised): 52 min on 32 vCPUs (Intel Xeon).", "Together these used 33 vCPU-hours."]}}